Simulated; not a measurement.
{"formula": "ScZr2Te4", "space_group": "C2/m", "property": "relaxed structure and formation energy", "method": {"name": "r²SCAN+rVV10", "program": "dft", "known_error": "On compounds with a large volume per atom in our tests, it missed measured formation enthalpies by 0.06 eV per atom and volumes by 1.7% on average. Its competing phases and elements may have used any of our builds. Put on one zero, their energies agreed within 0.13 meV per atom in nine of ten, but about one magnetic run in fifty ended in another state."}, "notes": ["A learned potential took the relaxation's first steps, and DFT finished it. No distortion of lower symmetry was looked for, except any that an order of spins or orbitals brings, so the crystal may be unstable against one.", "The values with spin–orbit coupling rest on a further run, with no atom moved. All the others leave it out.", "The hull is built from a list of measured and predicted phases of these elements, in the same method. Most of those were relaxed by a learned potential and then loosely by DFT, which in a few left the potential's cell as it was.", "In our tests the cohesive energies of 22 transition metals missed by 0.4 eV per atom on average, and a compound carries its elements' errors in proportion.", "The states at the Fermi level are averaged over about 0.1 eV.", "A label such as Te1 counts that element's sites, in the structure's order.", "The formation energy is relative to hcp Sc (ferromagnetic in r²SCAN+rVV10, unlike the real metal; the moments lower that metal by about 40 meV per Sc atom), ω-Zr (lower in r²SCAN+rVV10 than its usual form) and trigonal Te.", "Our list of phases has no other structure of this formula, so none was compared."], "structure": {"cell": {"a": 15.287, "b": 3.963, "c": 7.134, "beta": 117.06}, "sites": [["Sc", "2a", 0, 0, 0], ["Zr", "4i", 0.2509, 0, 0.2951], ["Te", "4i", 0.1074, 0, 0.4509], ["Te", "4i", 0.3669, 0, 0.0363]], "relaxed_in": "r²SCAN+rVV10", "before_relaxation": {"source": "a calculated one from the Alexandria database", "space_group": "C2/m", "cell": {"a": 15.378, "b": 3.965, "c": 7.176, "beta": 116.89}, "sites": [["Sc", "2a", 0, 0, 0], ["Zr", "4i", 0.2506, 0, 0.2965], ["Te", "4i", 0.1067, 0, 0.4507], ["Te", "4i", 0.3665, 0, 0.0367]]}}, "values": {"formation_energy_eV_per_atom": -1.201, "energy_above_hull_meV_per_atom": 6, "cohesive_energy_eV_per_atom": 4.94, "band_gap_eV": 0.0, "states_at_fermi_level_per_eV_per_atom": 0.46, "unenhanced_sommerfeld_coefficient_mJ_per_K2_per_mol_of_atoms": 1.09, "density_g_per_cm3": 6.37, "volume_Å3_per_atom": 27.49, "magnetic_order": "none", "formation_energy_with_spin_orbit_eV_per_atom": -1.193, "band_gap_with_spin_orbit_eV": 0.0, "states_at_fermi_level_with_spin_orbit_per_eV_per_atom": 0.46, "dimensions_of_bonding": 3, "is_polar": false, "nearest_neighbours_Å": {"Sc–Te": 2.87, "Zr–Te": 2.87}, "neighbours": {"Sc": "6 Te (2 at 2.87 and 4 at 2.93 Å) and 2 Zr at 3.43 Å [ScTe₆ octahedron, angles 85 to 95°]", "Zr": "6 Te at 2.87 to 3.09 Å, 1 Sc at 3.43 Å and 2 Zr at 3.54 Å [ZrTe₆ octahedron, angles 80 to 104°]", "Te1": "1 Sc at 2.87 Å and 3 Zr (1 at 2.87 and 2 at 2.89 Å)", "Te2": "2 Sc at 2.93 Å and 3 Zr (2 at 2.98 and 1 at 3.09 Å)"}, "shortest_distances_of_other_pairs_Å": {"Sc–Sc": 3.96}, "lowest_mixture_of_other_formulas": [{"formula": "Sc2Te3", "space_group": "Fddd", "share_of_atoms": 0.357, "formation_energy_eV_per_atom": -1.442, "structure_is_from": "the Materials Project"}, {"formula": "ZrTe", "space_group": "P-6m2", "share_of_atoms": 0.333, "formation_energy_eV_per_atom": -1.074, "structure_is_from": "the Materials Project"}, {"formula": "Zr5Te8", "space_group": "C2/m", "share_of_atoms": 0.309, "formation_energy_eV_per_atom": -1.08, "structure_is_by_analogy": true}], "energy_above_that_mixture_meV_per_atom": 6}, "notes_on_the_results": {"notes": ["Through its 6 Te, Sc shares faces with 2 Zr, edges with 2 Sc, and corners with 12 Zr. Through its 6 Te, Zr shares a face with 1 Sc, edges with 6 Zr, and corners with 6 Sc.", "The relaxed crystal is itself among the listed phases, one from Alexandria.", "No lower state came from starting with parallel or opposed spins. The first, coarse run had moments, which died in the relaxation."]}, "run_times": {"relaxation_and_ground_state": ["The learned potential PET-MAD, first guess at the structure, which DFT may not use (7 atoms): 11 s on 4 vCPUs (AMD EPYC).", "r²SCAN+rVV10 single point, 7 runs: from 7 s (7 atoms, 48 k-points, spin-polarised) to 61 s (14 atoms, 120 k-points, spin-polarised, light settings) on 4 vCPUs, summing to 2.2 min.", "r²SCAN+rVV10 single point, 6 runs: from 7 s (7 atoms, 200 k-points, spin-polarised, light settings) to 24 s (14 atoms, 120 k-points, spin-polarised, light settings) on 16 vCPUs (AMD EPYC), summing to 72 s.", "r²SCAN+rVV10 relaxation (7 atoms, 192 k-points, spin-polarised, 6 steps): 3.6 min on 4 vCPUs (AMD EPYC 7R43).", "r²SCAN+rVV10 relaxation (7 atoms, 192 k-points, spin-polarised, 6 steps): 5 s on one H100 GPU.", "r²SCAN+rVV10 single point with band energies (7 atoms, 240 k-points, bands at 296 k-points): 23 s on 4 vCPUs (Intel Xeon 6975P-C).", "r²SCAN+rVV10 single point with density of states (7 atoms, 108 k-points, 864-point k-mesh for the density of states): 17 s on 4 vCPUs (Intel Xeon 6975P-C).", "r²SCAN+rVV10+SOC single point with density of states (7 atoms, 108 k-points, 864-point k-mesh for the density of states): 36 s on 16 vCPUs (AMD EPYC).", "Together these used 56 vCPU-minutes and 5 s of an H100."]}}